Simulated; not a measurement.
{"formula": "NaGaBr4", "space_group": "Pnma", "property": "lattice thermal conductivity", "of": {"temperature_K": 600}, "method": {"name": "the phonons' Boltzmann equation with three-phonon, four-phonon and isotope scattering, and wave-like tunnelling between branches, on forces from r²SCAN+rVV10", "program": "The DFT code, phono3py 4.13 and FourPhonon 1.3, with our own scripts for the force constants", "known_error": "In our tests near 300 K, some in PBEsol, crystals that were too anharmonic for this method or had imaginary modes came out at 0.3 to 4 times the measured value."}, "notes": ["The crystal is taken as perfectly ordered, and any mixing of its elements on one kind of site, as in a solid solution, would usually lower the conductivity, and greatly if their masses differ widely.", "An element's sites are numbered in the order in which the structure lists them.", "Wavevectors q are in the reciprocal axes of the conventional cell.", "The remaining notes are on the crystal's structure and ground state.", "The gap of a halide in r²SCAN+rVV10 is typically 25 to 35% too narrow, by our tests."], "caution": "Some of these results are doubtful; see the notes after them.", "values": {"conductivity_W_per_m_K": null}, "structure": {"cell": {"a": 13.708, "b": 7.376, "c": 7.336}, "sites": [["Na", "4c", 0.153, 0.25, 0.0503], ["Ga", "4c", 0.3992, 0.25, 0.2972], ["Br", "4c", 0.037, 0.25, 0.3854], ["Br", "4c", 0.4476, 0.25, 0.6034], ["Br", "8d", 0.2008, 0.4987, 0.7346]], "relaxed_in": "r²SCAN+rVV10", "starting_structure": "a calculated one from the Materials Project"}, "ground_state": {"method": "r²SCAN+rVV10", "program": "dft", "energy_above_hull_meV_per_atom": 0, "magnetic_order": "none"}, "notes_on_the_results": {"notes": ["The conductivity isn't settled, since in displacements as large as thermal motion's at 600 K the cubic forces are 32.8% of the harmonic ones, and we trust force constants of the lattice at rest only up to 30%. The fitted force constants give no imaginary phonon.", "Its phonons' widths are on average 30.4% of their frequencies, counting none as over 100%, where we trust this perturbation theory only up to 8%. Without four-phonon scattering, whose calculated rates are unsure once they are so high, the mean width would be 15.0%. The solution itself came to 0.23 W/(m K), as a mean over directions. That and the figures below may be far off, and count as no values. In our tests, crystals that were too anharmonic mostly came out at 0.4 to 0.9 times their measured conductivities, but CuI at 4 times. The force constants were fitted to the forces in 58 randomly displaced supercells, with Born charges found by perturbation theory with r²SCAN.", "By direction, the solution came to 0.23 W/(m K) along a, 0.23 along b and 0.22 along c.", "The heat capacity is 1.33 MJ/(m³ K). In displacements as large as classical thermal motion's, the cubic forces are 33% of the harmonic ones. The strongest bonds set that figure, which says little of a loosely held atom. Over all the modes, most of which carry little heat, the phonons' widths are on average 30.4% of their frequencies, and would be 15.0% without four-phonon scattering. Four-phonon collisions make 39% of the scattering of those that carry the heat.", "Half of the heat is carried by phonons below 19 cm⁻¹, and nine tenths below 83, in a spectrum that reaches 302 and whose widest gap runs from 207 to 254. Half is carried by free paths of over 1.9 nm, in modes that hold 0.97% of the heat capacity. Half is carried by phonons that are faster than 1.1 km/s, and half by those that live longer than 1.5 ps. These medians follow whichever modes still carry the heat, so more scattering can raise them.", "By frequency, in steps of 50 cm⁻¹ from zero, the shares of the heat are 84, 7, 2, 0, 0 and 6%. By branch, counted from the lowest at each wavevector, the first 6 carry 17, 24, 19, 7, 2 and 1%, and the other 66 together 29%.", "These are the 8 modes with the largest shares of the heat on this mesh of 245 wavevectors, each with its number of equivalent wavevectors, its frequency, speed and lifetime, and their joint share: branch 3 at q = (1/5, 0, 0), ×2, 12 cm⁻¹, 2.5 km/s, 7.0 ps, 3.8%; branch 3 at q = (0, 0, 1/7), ×2, 14 cm⁻¹, 2.1 km/s, 5.0 ps, 3.1%; branch 4 at q = (1/5, 0, 1/7), ×4, 19 cm⁻¹, 2.3 km/s, 2.6 ps, 3.0%; branch 2 at q = (1/5, 1/7, 0), ×4, 11 cm⁻¹, 1.6 km/s, 5.2 ps, 2.8%; branch 2 at q = (1/5, 1/7, 1/7), ×8, 15 cm⁻¹, 1.4 km/s, 3.2 ps, 2.4%; branch 2 at q = (0, 0, 1/7), ×2, 9 cm⁻¹, 1.4 km/s, 8.1 ps, 2.3%; branch 2 at q = (1/5, 0, 1/7), ×4, 10 cm⁻¹, 1.2 km/s, 6.8 ps, 2.2%; branch 2 at q = (1/5, 0, 0), ×2, 7 cm⁻¹, 1.4 km/s, 10 ps, 2.0%. The modes nearest Γ also stand for the longer waves that the mesh misses, so their shares, and those of the lowest frequencies, depend on the mesh. The four-phonon rates are sampled at random, so the lifetime and share of a mode that is scattered mostly that way can be far off.", "It would be 27% higher without four-phonon scattering, the same with one isotope of each element, and the same by relaxation times, which treat every collision as resisting the flow. Tunnelling between modes gives 70% of it, or 0.16 W/(m K), which is left out of the shares of the heat above. Our own correction for the longest sound waves, which phono3py's mesh samples poorly, gives 4% of the conductivity. In grains of 100 nm, whose walls scatter every phonon, it is 0.22 W/(m K), or 96% as much. That includes 0.16 W/(m K) of tunnelling, which was calculated again with the walls' scattering added to the modes' widths. Of the heat in those grains, tunnelling aside, half is carried below 20 cm⁻¹ and nine tenths below 87, and the lowest three branches carry 58%. With tunnelling, the conductivity within such a grain is 0.23 W/(m K) along a, 0.23 along b and 0.22 along c. Tunnelling isn't calculated again for the mean values without four-phonon scattering and with one isotope of each element, but is held at 0.16 W/(m K).", "By the fitted force constants, the lowest optical mode at Γ is 14 cm⁻¹, moving the atoms mostly along b, with 66% of its kinetic energy on Br (60% on Br3) and 30% on Na; and the lowest mode of the waves that double the cell, at q = (1/2, 0, 0), is 9 cm⁻¹, moving the atoms mostly along b, with 75% of its kinetic energy on Br (44% on Br3 and 16% on Br2), 15% on Ga and 10% on Na. Under 40 cm⁻¹ the fit can be off by tens of cm⁻¹, and can hide a weak instability. A mode can be low because its atoms are heavy, so these shares needn't show which atom is held most loosely.", "At 600 K its phonons are strongly damped. Heat then also shifts their frequencies, which is left out, and can change the value by a third or more.", "In its harmonic spectrum, by frozen waves, a mode at Γ or on the zone's boundary is too soft, beside the calculation's noise, to be sure of its frequency or that it's real."]}, "run_times": {"this_property": ["Drawing of randomly displaced supercells: 1 s on 4 vCPUs (AMD EPYC).", "r²SCAN+rVV10 single point, 62 runs: from 9 s (72 atoms, 2 k-points) to 2.0 min (120 atoms, 6 k-points) on 16 vCPUs (AMD EPYC), summing to 19 min.", "r²SCAN DFPT permittivity and Born charges with their ground state (24 atoms, 18 k-points, further k-points of its own for the field's response): 37 s on 16 vCPUs (AMD EPYC).", "phono3py and FourPhonon, phonon Boltzmann transport with three-phonon scattering and randomly sampled four-phonon processes, after a fit of force constants to given forces (24 atoms, 245 three-phonon q-points): 6.7 min on 16 vCPUs (AMD EPYC).", "Together these used 7.1 vCPU-hours."]}}